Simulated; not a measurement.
{"formula": "CoFeCrO4", "space_group": "Imma", "property": "lattice thermal conductivity", "of": {"temperature_K": 300}, "method": {"name": "the phonons' Boltzmann equation with three-phonon, four-phonon and isotope scattering but none by spins, and wave-like tunnelling between branches, on forces from r²SCAN+U", "program": "The DFT code, phono3py 4.13 and FourPhonon 1.3, with our own scripts for the force constants", "known_error": "In our test of r²SCAN near 300 K on 44 crystals that are bonded in three dimensions, it lay typically 13% above single crystals' measured values and 50% above polycrystals', and one in ten was off by a factor of 2. None of those was a metal or a magnet, or held hydrogen."}, "notes": ["The conductivity is a mean over directions, for the perfect lattice as it is at 0 K, whether or not that survives to this temperature.", "The force constants were fitted to the forces in 100 randomly displaced supercells, with Born charges found by perturbation theory with PBEsol+U, on the crystal as relaxed in that, with a U of 3.32 eV on Co, 2.8 eV on Cr and 3.5 eV on Fe.", "The forces are those of the ferrimagnetic state that was calculated, at 0 K. Heat that the spins carry is left out, and so is their scattering of phonons. That scattering would lower the lattice's part, above all where the spins are disordered. In our test at 300 K, MnF₂, MnO and MnTe, and NiO and Fe₂O₃ with a U, came out at 0.7 to 1.4 times their measured conductivities, but Cr₂O₃ at 3.4 times.", "The strongest bonds set the cubic forces' share, which says little of a loosely held atom.", "The carriers' medians are weighted by the heat that each mode carries, and that of the free path needn't be the product of the other two. These medians follow whichever modes still carry the heat, so more scattering can raise them.", "Branches are counted from the lowest at each wavevector.", "The phonons' mesh has 630 wavevectors, and a listed mode's share of the heat is that of all its equivalent wavevectors together. The modes nearest Γ also stand for the longer waves that the mesh misses, so their shares, and those of the lowest frequencies, depend on the mesh.", "Tunnelling between branches is in the conductivity, and is left out of the shares of the heat and of the medians.", "The crystal is taken as perfectly ordered, and any mixing of its elements on one kind of site, as in a solid solution, would usually lower the conductivity, and greatly if their masses differ widely.", "An element's sites are numbered in the order in which the structure lists them.", "The heat capacity and the diffusivity too are the vibrations' alone.", "Wavevectors q are in the reciprocal axes of the conventional cell.", "The remaining notes are on the crystal's structure and ground state.", "In our tests on oxides, the gap in r²SCAN with a U missed measured ones by 0.5 eV on average, and was about as often too wide as too narrow.", "r²SCAN+U can choose the wrong magnetic order, or give one to a crystal that really has none."], "caution": "Some of these results are doubtful; see the notes after them.", "structure": {"cell": {"a": 5.852, "b": 5.922, "c": 8.415}, "sites": [["Co", "4c", 0.25, 0.25, 0.25], ["Fe", "4e", 0, 0.25, 0.6331], ["Cr", "4a", 0, 0, 0], ["O", "8h", 0, 0.0067, 0.2355], ["O", "8i", 0.23, 0.25, -0.0006]], "relaxed_in": "r²SCAN+U (U = 2.3 eV on Co, 2.5 eV on Fe and 1 eV on Cr)", "starting_structure": "a calculated one from the Materials Project"}, "values": {"conductivity_W_per_m_K": 28, "conductivity_by_axis_W_per_m_K": {"a": 28, "b": 31, "c": 25}, "isotopically_pure_conductivity_W_per_m_K": 28, "conductivity_in_100_nm_grains_W_per_m_K": 12, "conductivity_by_axis_within_one_100_nm_grain_W_per_m_K": {"a": 11, "b": 15, "c": 11}, "frequency_below_which_heat_is_carried_in_100_nm_grains_cm-1": {"50%": 116, "90%": 298}, "percent_of_heat_by_the_lowest_three_branches_in_100_nm_grains": 65, "lattice_thermal_diffusivity_mm2_per_s": 9.4, "isochoric_heat_capacity_MJ_per_m3_K": 3.0, "heat_carriers": {"median_free_path_nm": 150, "median_speed_km_per_s": 3.8, "median_lifetime_ps": 33, "percent_of_heat_capacity_that_carries_half_the_heat": 0.65}, "frequency_below_which_heat_is_carried_cm-1": {"50%": 76, "90%": 217}, "percent_of_heat_by_frequency_cm-1": {"0 to 50": 27, "50 to 100": 40, "100 to 150": 18, "150 to 200": 4, "200 to 250": 4, "250 to 300": 3, "over 300": 4}, "percent_of_heat_by_branch": {"1": 23, "2": 37, "3": 24, "4": 1, "5": 2, "6": 1, "7 to 42": 12}, "modes_that_carry_the_most_heat": [{"branch": 3, "at": "q = (1/9, 0, 0)", "equivalent_wavevectors": 2, "frequency_cm-1": 48, "speed_km_per_s": 7.4, "lifetime_ps": 150, "percent_of_heat": 3.9}, {"branch": 2, "at": "q = (1/9, 0, 0)", "equivalent_wavevectors": 2, "frequency_cm-1": 25, "speed_km_per_s": 4.0, "lifetime_ps": 480, "percent_of_heat": 3.6}, {"branch": 2, "at": "q = (1/9, 1/7, 1/5)", "equivalent_wavevectors": 8, "frequency_cm-1": 53, "speed_km_per_s": 4.1, "lifetime_ps": 93, "percent_of_heat": 2.9}, {"branch": 2, "at": "q = (1/9, 1/7, 0)", "equivalent_wavevectors": 4, "frequency_cm-1": 42, "speed_km_per_s": 4.2, "lifetime_ps": 150, "percent_of_heat": 2.8}, {"branch": 3, "at": "q = (0, 1/7, 0)", "equivalent_wavevectors": 2, "frequency_cm-1": 63, "speed_km_per_s": 7.7, "lifetime_ps": 68, "percent_of_heat": 2.7}, {"branch": 1, "at": "q = (1/9, 1/7, 0)", "equivalent_wavevectors": 4, "frequency_cm-1": 41, "speed_km_per_s": 3.9, "lifetime_ps": 150, "percent_of_heat": 2.4}, {"branch": 3, "at": "q = (1/9, 0, 1/5)", "equivalent_wavevectors": 4, "frequency_cm-1": 76, "speed_km_per_s": 7.3, "lifetime_ps": 42, "percent_of_heat": 2.3}, {"branch": 1, "at": "q = (0, 0, 1/5)", "equivalent_wavevectors": 2, "frequency_cm-1": 31, "speed_km_per_s": 3.9, "lifetime_ps": 230, "percent_of_heat": 2.3}], "heat_capacity_weighted_anharmonic_linewidth_percent_of_frequency": 0.82, "cubic_forces_at_classical_thermal_displacements_percent_of_harmonic": 16, "four_phonon_percent_of_heat_carrying_phonons_scattering": 3, "tunnelling_percent_of_conductivity": 1}, "ground_state": {"method": "r²SCAN+U", "program": "dft", "energy_above_hull_meV_per_atom": 15, "magnetic_order": "ferrimagnetic"}, "notes_on_the_results": {"notes": ["Those differ slightly, which adds to the error of any difference between the runs, and can by itself fail a check.", "The conductivity would be 3% higher without four-phonon scattering, and unchanged in the relaxation-time approximation.", "Our own correction for the longest sound waves, which phono3py's mesh samples poorly, gives 15% of the conductivity.", "The grains' walls are taken to scatter every phonon. The conductivity in grains includes 0.42 W/(m K) of tunnelling, which was calculated again with the walls' scattering added to the modes' widths. The values by axis within one grain include tunnelling.", "By the fitted force constants, the lowest optical mode at Γ is 152 cm⁻¹, with 76% of its kinetic energy on Co and 13% on Cr; and the lowest mode of the waves that double the cell, at q = (1/2, 0, 1/2), is 99 cm⁻¹, moving the atoms mostly along b, with 28% of its kinetic energy on Cr, 28% on O (14% on O2 and 13% on O1), 25% on Co and 19% on Fe. A mode can be low because its atoms are heavy, so these shares needn't show which atom is held most loosely.", "A separate calculation of its harmonic spectrum, by frozen waves, found no imaginary mode at its own wavevectors.", "The remaining notes are on the crystal's structure and ground state.", "Another structure of this formula, one from OQMD in space group P4_122, lies 7 meV per atom below the crystal."]}, "run_times": {"this_property": ["Drawing of randomly displaced supercells: 1 s on 4 vCPUs (AMD EPYC).", "r²SCAN+U single point, 103 runs (spin-polarised): from 39 s (56 atoms, 9 k-points) to 11 min (70 atoms, 3×3×3 k-mesh) on 16 vCPUs (AMD EPYC), summing to 3.9 h.", "r²SCAN+U single point (70 atoms, 9 k-points, spin-polarised): 8.4 min on 16 vCPUs (AMD EPYC).", "PBEsol+U single point, 5 runs (14 atoms, spin-polarised): from 8 s (48 k-points, light settings) to 25 s (300 k-points) on 4 vCPUs (AMD EPYC), summing to 62 s.", "PBEsol+U search for the lowest filling of the orbitals, 2 runs (14 atoms, 16 k-points, spin-polarised, light settings): 6 to 38 s each on 4 vCPUs (AMD EPYC).", "PBEsol+U relaxation (14 atoms, 4×4×4 k-mesh, spin-polarised, 6 steps): 19 s on 4 vCPUs (AMD EPYC).", "PBEsol+U single point with band energies (14 atoms, 300 k-points, bands at 93 k-points, spin-polarised): 13 s on 16 vCPUs (AMD EPYC).", "PBEsol+U single point with band energies, 2 runs (14 atoms, 300 k-points, spin-polarised): 22 s (bands at 15 k-points) and 26 s (bands at 32 k-points) on 4 vCPUs (AMD EPYC).", "PBEsol+U DFPT permittivity and Born charges with their ground state (14 atoms, 144 k-points, further k-points of its own for the field's response, spin-polarised): 1.7 min on 16 vCPUs (AMD EPYC).", "phono3py and FourPhonon, phonon Boltzmann transport with three-phonon scattering and randomly sampled four-phonon processes, after a fit of force constants to given forces (14 atoms, 630 three-phonon q-points): 5.9 min on 16 vCPUs (AMD EPYC).", "Together these used 66 vCPU-hours."]}}